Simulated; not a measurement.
{"material": "amorphous SiO₂/largely crystalline HfO₂ with an oxide layer of 50% La and 50% Lu, at 10.9×10¹⁴ cations/cm²", "family": "thinner and thicker dipole layers between amorphous silica and largely crystalline hafnia", "design": {"dopant": "La", "codopant": "Lu", "share": 50, "cations": 12}, "added_cations_1e14_per_cm2": {"La": 5.44, "Lu": 5.44}, "method": "Learned potentials made this structure. NEP89 quenched the two films, and PET-MAD relaxed them, and then, with every mass set to 25 u, melted the middle of the stack at 5000 K, held it at 3200 K for 4.5 ps, cooled it to 1400 K in 9 ps and then to 100 K, and relaxed it. r²SCAN at 500 eV (PAW, Γ point, dipole correction) then relaxed it for up to 12 steps, towards 0.12 eV/Å. Atoms tagged 0 stayed where the potentials put them, and those tagged 2 moved as one body. The undoped stacks' and crystalline oxides' values were calculated beforehand in the DFT code, with the same PAW files. A threshold shift is the vacuum step of a blank, which is the same stack with a layer of HfO₂, less this stack's. The blank's layer has as many cations as this one. What HSE06 adds to the blank is taken from a blank with eight. No cell was tested for whether bonds still join the silica to the hafnia.", "check_against_measurements": "At this dose the method failed its check. With La, Al and Y, mean shifts from the blank were 0.37 V off, where predicting no shift gives 0.29, though the three came out in the measured order. From the stack with no layer, which wasn't the check's zero, they were 0.20 V off. The measured values were interpolated or scaled from other doses, and the other elements and quantities are unchecked at this one. Measured with La alone, in other stacks: −55 mV for each 10¹⁴/cm² (Suarez-Segovia et al., IEEE Electron Device Letters), and −0.35 V from a cap of unknown dose (Sato et al., VLSI Symposium 2008). No measured shift was compared for Lu.", "limits": "There is no silicon channel, gate metal or fixed charge, and the layer was put at the interface by hand. The potentials have no explicit long-range electrostatics. PET-MAD's energies favour large dipoles more than r²SCAN's do, so it probably exaggerates differences between layers. The slab's free faces can set its gap. The melt's height is fixed by an assumed volume for each oxide, which the added thickness mostly repeats.", "note": "This is one small glass. Its step scatters from glass to glass by 0.6 to 1.2 V, depending on the layer, so only the mean of many is a prediction. A state's shares are as the DFT code divides it among the atoms, and another division would give other shares.", "zero_of_the_shifts": "The blank only adds HfO₂ to HfO₂, which should shift nothing, yet its vacuum step lies 0.41 ± 0.05 V from that of the stack with no layer, for an unknown cause. So the zero of these shifts is unsure by about that much, and those from the blank were mostly more negative than the measured ones.", "threshold_shift_of_all_cells_V": {"mean": -0.626, "standard_error": 0.07, "cells": 127, "mean_from_the_stack_with_no_layer": -0.213}, "r2SCAN": {"vacuum_step_hafnia_less_silica_eV": -0.577, "slab_gap_eV": 3.96, "highest_filled_state_shares": {"O": 0.93, "Si": 0.02, "Hf": 0.01, "La": 0.01, "Lu": 0.04}, "lowest_empty_state_shares": {"O": 0.49, "Si": 0.07, "Hf": 0.37, "La": 0.04, "Lu": 0.03}, "threshold_shift_V": -0.674, "largest_force_left_eV_per_angstrom": 0.147, "dopants": {"La": {"effective_coordination_number": 5.26, "oxygen_bond_angstrom": 2.417, "share_of_its_oxygens_on_Si": 0.41, "share_of_its_oxygens_on_Hf": 0.48}, "Lu": {"effective_coordination_number": 4.84, "oxygen_bond_angstrom": 2.2, "share_of_its_oxygens_on_Si": 0.58, "share_of_its_oxygens_on_Hf": 0.33}}, "Si_O_Si_bridges": 38, "oxygens_on_one_Si": 20, "O_O_bonds": 0}, "structure_from_the_learned_potentials": {"cell_angstrom": [10.5, 10.5, 31.0], "elements": "O O O O Si O O Si Si Si O O Si O O O O Si Si O O O O O Si Si O Si O O O O O Si Si Si O Si Si Si Si O O O O O O Si O O O O O O O O O O Si Si Si O O Si O O Si O O O Si O O O Hf O O Hf O O O Hf O O Hf O Hf Hf O O O O Hf Hf Hf O O O Hf Hf O O O O O O O Hf Hf Hf Hf O O Hf Hf O O O O Hf O O Hf Hf O Hf O Hf O O O Hf O O O O O O Hf O O O O O La Lu O Lu La Lu La O O O O O O O La O Lu La Lu O O O O O O La Lu O O O", "tags": "010010111110011101101110100110101000000001110010011010100001000001101110212112121222212221121112211222222211111112221111121121121212121222221211111111111111111111111111111111", "positions_angstrom": [[6.782, 2.084, 7.667], [1.566, 7.128, 12.099], [2.41, 1.189, 8.464], [6.141, 0.869, 5.427], [6.078, 0.907, 14.205], [6.708, 7.78, 6.696], [7.555, 6.286, 10.475], [9.512, 1.15, 12.052], [10.22, 4.352, 9.771], [3.971, 8.111, 15.56], [9.799, 10.294, 12.864], [4.824, 8.987, 5.548], [7.979, 6.825, 7.114], [8.781, 3.513, 9.961], [4.944, 5.832, 10.23], [3.673, 3.575, 10.043], [10.348, 5.186, 8.349], [2.892, 0.332, 9.807], [8.212, 7.744, 10.046], [9.706, 1.882, 8.07], [9.67, 0.844, 10.442], [9.728, 6.776, 13.149], [10.329, 5.296, 11.126], [5.014, 4.557, 7.864], [0.018, 6.856, 11.74], [10.426, 5.354, 6.734], [1.465, 5.712, 6.282], [2.331, 3.035, 10.848], [2.104, 9.416, 9.535], [2.702, 5.34, 8.56], [1.0, 3.39, 9.964], [10.083, 3.88, 6.177], [9.718, 7.831, 10.709], [9.359, 0.531, 8.904], [7.016, 2.098, 6.054], [4.957, 0.007, 6.155], [5.346, 5.989, 5.606], [6.513, 0.741, 8.524], [1.21, 9.049, 8.188], [5.143, 7.518, 6.215], [9.977, 2.309, 6.523], [7.253, 8.888, 10.65], [3.571, 6.518, 15.63], [2.368, 3.726, 12.332], [9.336, 6.486, 6.238], [7.905, 10.429, 8.543], [2.352, 1.381, 10.992], [2.366, 6.455, 7.433], [0.948, 1.643, 6.188], [3.563, 8.41, 13.978], [6.543, 1.573, 9.993], [7.331, 5.355, 7.303], [7.686, 1.631, 19.842], [8.602, 1.874, 5.714], [5.938, 5.978, 12.672], [1.222, 7.476, 7.978], [6.362, 3.542, 5.654], [3.753, 7.246, 7.078], [2.174, 0.802, 6.868], [6.289, 5.591, 11.164], [5.979, 4.816, 6.584], [10.334, 9.829, 8.463], [5.356, 10.391, 7.753], [4.13, 4.898, 9.181], [1.809, 9.721, 6.84], [5.549, 8.213, 15.849], [7.54, 2.761, 10.702], [3.577, 0.885, 6.048], [7.944, 1.777, 11.948], [8.862, 4.684, 14.628], [8.416, 5.333, 16.105], [8.545, 7.534, 8.433], [7.6, 5.574, 23.746], [9.418, 4.772, 17.266], [2.348, 6.693, 24.043], [2.328, 6.918, 21.938], [4.39, 4.407, 20.317], [9.35, 1.441, 24.044], [9.393, 10.215, 17.812], [7.598, 8.1, 23.554], [4.943, 1.271, 13.047], [4.098, 4.109, 25.143], [4.09, 2.852, 23.56], [5.848, 8.065, 25.506], [2.348, 1.444, 24.044], [6.873, 10.108, 13.565], [5.85, 6.691, 24.038], [4.097, 9.358, 25.141], [2.351, 5.259, 25.573], [0.408, 1.597, 19.908], [0.721, 9.488, 19.554], [0.595, 8.099, 23.557], [7.678, 8.297, 21.387], [2.098, 0.49, 20.043], [3.925, 2.867, 21.468], [5.851, 5.257, 25.566], [0.596, 2.85, 23.562], [5.874, 6.935, 21.871], [5.918, 0.51, 19.997], [5.849, 1.442, 24.043], [9.349, 2.814, 25.514], [2.346, 8.066, 25.512], [5.848, 0.006, 25.569], [2.349, 0.008, 25.57], [4.098, 0.327, 23.75], [7.598, 2.849, 23.558], [7.142, 4.394, 20.268], [3.824, 0.652, 16.789], [7.777, 2.9, 21.451], [0.538, 3.032, 21.402], [4.048, 8.193, 21.512], [9.404, 4.154, 21.486], [9.412, 9.436, 21.335], [0.598, 9.355, 25.141], [7.599, 9.354, 25.139], [9.349, 0.004, 25.571], [3.98, 7.022, 19.927], [7.474, 9.626, 19.728], [7.508, 7.106, 19.778], [9.293, 0.21, 19.718], [9.337, 7.013, 21.843], [7.599, 0.325, 23.752], [2.423, 5.511, 20.037], [5.79, 5.847, 19.997], [9.348, 8.063, 25.509], [0.628, 8.17, 21.304], [2.824, 4.988, 18.089], [7.6, 4.108, 25.139], [5.85, 1.955, 21.806], [9.348, 5.257, 25.568], [0.228, 9.085, 15.263], [0.599, 4.106, 25.146], [2.234, 1.628, 21.863], [5.847, 2.817, 25.511], [5.581, 9.536, 21.336], [0.599, 0.323, 23.751], [0.601, 5.572, 23.752], [2.347, 2.816, 25.516], [9.35, 6.69, 24.039], [4.09, 8.102, 23.556], [2.484, 9.44, 21.308], [4.098, 5.576, 23.751], [9.358, 1.654, 21.946], [0.819, 6.826, 19.829], [6.808, 8.303, 17.66], [0.109, 4.265, 13.454], [4.382, 10.469, 10.256], [6.717, 4.148, 14.062], [8.692, 8.559, 14.239], [6.036, 10.446, 11.556], [3.53, 6.118, 13.237], [6.832, 4.825, 16.075], [5.73, 6.182, 18.067], [2.281, 4.151, 21.62], [3.687, 2.725, 16.586], [10.356, 2.372, 12.647], [2.47, 0.847, 15.069], [6.604, 3.951, 11.296], [9.314, 5.501, 19.581], [8.384, 6.995, 16.152], [4.596, 4.933, 16.676], [1.646, 9.786, 13.661], [0.832, 9.537, 17.281], [3.972, 1.445, 19.999], [1.525, 3.925, 14.954], [7.001, 2.181, 14.484], [2.072, 0.716, 17.972], [3.065, 9.098, 16.523], [5.199, 10.392, 18.251], [1.386, 3.442, 17.302], [3.223, 2.688, 14.256], [4.601, 4.306, 14.442], [5.316, 0.502, 15.554], [0.819, 4.153, 19.588]]}, "structure_after_r2SCAN": {"cell_angstrom": [10.5, 10.5, 31.0], "elements": "O O O O Si O O Si Si Si O O Si O O O O Si Si O O O O O Si Si O Si O O O O O Si Si Si O Si Si Si Si O O O O O O Si O O O O O O O O O O Si Si Si O O Si O O Si O O O Si O O O Hf O O Hf O O O Hf O O Hf O Hf Hf O O O O Hf Hf Hf O O O Hf Hf O O O O O O O Hf Hf Hf Hf O O Hf Hf O O O O Hf O O Hf Hf O Hf O Hf O O O Hf O O O O O O Hf O O O O O La Lu O Lu La Lu La O O O O O O O La O Lu La Lu O O O O O O La Lu O O O", "tags": "010010111110011101101110100110101000000001110010011010100001000001101110212112121222212221121112211222222211111112221111121121121212121222221211111111111111111111111111111111", "positions_angstrom": [[6.782, 2.084, 7.667], [1.603, 7.084, 11.666], [2.41, 1.189, 8.464], [6.141, 0.869, 5.427], [5.993, 0.714, 14.321], [6.708, 7.78, 6.696], [7.532, 6.257, 10.447], [9.397, 1.121, 12.06], [10.158, 4.267, 9.691], [3.527, 7.882, 15.234], [9.521, 10.214, 12.789], [4.824, 8.987, 5.548], [7.979, 6.825, 7.114], [8.7, 3.474, 9.88], [4.917, 5.85, 10.221], [3.641, 3.571, 10.019], [10.348, 5.186, 8.349], [2.873, 0.338, 9.815], [8.168, 7.727, 10.035], [9.706, 1.882, 8.07], [9.566, 0.864, 10.441], [9.971, 6.601, 13.082], [10.23, 5.207, 11.022], [5.014, 4.557, 7.864], [0.06, 6.746, 11.577], [10.426, 5.354, 6.734], [1.465, 5.712, 6.282], [2.245, 3.04, 10.745], [2.098, 9.421, 9.53], [2.702, 5.34, 8.56], [0.94, 3.306, 9.806], [10.083, 3.88, 6.177], [9.645, 7.8, 10.741], [9.359, 0.531, 8.904], [7.016, 2.098, 6.054], [4.957, 0.007, 6.155], [5.346, 5.989, 5.606], [6.513, 0.741, 8.524], [1.21, 9.049, 8.188], [5.143, 7.518, 6.215], [9.977, 2.309, 6.523], [7.205, 8.859, 10.642], [3.11, 6.3, 15.254], [2.152, 3.806, 12.169], [9.336, 6.486, 6.238], [7.905, 10.429, 8.543], [2.326, 1.403, 10.97], [2.366, 6.455, 7.433], [0.948, 1.643, 6.188], [3.306, 8.214, 13.63], [6.505, 1.552, 9.982], [7.331, 5.355, 7.303], [7.013, 1.508, 19.425], [8.602, 1.874, 5.714], [5.9, 5.958, 12.644], [1.222, 7.476, 7.978], [6.362, 3.542, 5.654], [3.753, 7.246, 7.078], [2.174, 0.802, 6.868], [6.272, 5.58, 11.154], [5.979, 4.816, 6.584], [10.334, 9.829, 8.463], [5.356, 10.391, 7.753], [4.13, 4.898, 9.181], [1.809, 9.721, 6.84], [5.069, 8.025, 15.586], [7.482, 2.745, 10.663], [3.577, 0.885, 6.048], [7.857, 1.848, 11.985], [8.341, 4.573, 14.266], [7.876, 5.11, 15.788], [8.545, 7.534, 8.433], [6.919, 5.434, 23.33], [8.907, 4.53, 16.914], [1.667, 6.553, 23.627], [1.654, 6.784, 21.518], [3.748, 4.334, 20.003], [8.669, 1.302, 23.628], [8.706, 9.794, 17.544], [6.917, 7.96, 23.138], [5.156, 1.434, 13.054], [3.417, 3.97, 24.727], [3.409, 2.713, 23.144], [5.167, 7.926, 25.09], [1.667, 1.304, 23.628], [6.644, 9.88, 13.583], [5.169, 6.552, 23.622], [3.416, 9.219, 24.724], [1.67, 5.119, 25.156], [-0.222, 1.508, 19.426], [0.03, 9.413, 19.307], [-0.086, 7.96, 23.14], [7.003, 8.17, 21.014], [1.464, 0.37, 19.663], [3.254, 2.762, 21.066], [5.17, 5.118, 25.15], [-0.085, 2.71, 23.145], [5.206, 6.81, 21.469], [5.237, 0.382, 19.658], [5.168, 1.302, 23.626], [8.668, 2.675, 25.098], [1.665, 7.926, 25.096], [5.167, -0.134, 25.153], [1.668, -0.132, 25.154], [3.417, 0.187, 23.334], [6.917, 2.71, 23.142], [6.487, 4.281, 19.868], [3.27, 0.422, 16.43], [7.102, 2.772, 21.021], [-0.128, 2.906, 20.983], [3.396, 8.064, 21.102], [8.734, 4.012, 21.084], [8.737, 9.306, 21.009], [-0.083, 9.215, 24.725], [6.918, 9.214, 24.723], [8.668, -0.135, 25.155], [3.324, 6.918, 19.501], [6.81, 9.537, 19.439], [6.864, 7.005, 19.388], [8.634, 0.066, 19.397], [8.687, 6.869, 21.425], [6.918, 0.185, 23.336], [1.784, 5.405, 19.646], [5.143, 5.741, 19.579], [8.667, 7.923, 25.093], [-0.039, 8.036, 20.92], [2.239, 4.791, 17.755], [6.919, 3.968, 24.723], [5.175, 1.826, 21.403], [8.667, 5.117, 25.152], [-0.29, 8.809, 15.09], [-0.082, 3.967, 24.729], [1.553, 1.5, 21.453], [5.166, 2.678, 25.094], [4.906, 9.421, 21.002], [-0.082, 0.184, 23.335], [-0.08, 5.432, 23.336], [1.666, 2.677, 25.1], [8.67, 6.551, 23.623], [3.409, 7.962, 23.14], [1.858, 9.322, 20.916], [3.417, 5.436, 23.335], [8.694, 1.503, 21.498], [0.185, 6.776, 19.351], [6.343, 8.284, 17.326], [-0.265, 4.288, 13.342], [4.357, 10.474, 10.264], [6.322, 3.562, 13.855], [8.341, 8.198, 13.977], [5.988, 10.448, 11.585], [3.436, 5.97, 12.868], [6.345, 4.525, 15.792], [5.133, 6.022, 17.671], [1.613, 4.021, 21.226], [3.148, 2.474, 16.287], [10.313, 2.304, 12.592], [2.242, 0.601, 14.583], [6.518, 3.93, 11.215], [8.654, 5.386, 19.196], [7.877, 6.765, 15.884], [4.077, 4.71, 16.347], [1.276, 9.396, 13.514], [0.22, 9.135, 17.102], [3.299, 1.38, 19.57], [1.061, 3.77, 14.825], [7.034, 1.828, 14.786], [1.461, 0.39, 17.573], [2.491, 8.852, 16.071], [4.49, 10.123, 18.001], [0.74, 3.231, 17.071], [2.7, 2.598, 14.04], [4.236, 4.07, 14.155], [4.996, 0.277, 15.491], [0.155, 4.085, 19.234]]}, "run_times": ["melt and quench of 2 cells with the learned potential PET-MAD, 64 runs (174 atoms): 2,757 to 5,370 s each on 4 vCPUs (AMD EPYC, Intel Xeon).", "r²SCAN relaxation, 128 runs (174 atoms): 119 to 1,285 s each on 16 vCPUs (AMD EPYC, Intel Xeon).", "HSE06 single point, 3 runs (174 atoms): 583 to 1,109 s each on 16 vCPUs (AMD EPYC, Intel Xeon)."]}